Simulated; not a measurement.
{"formula": "Ti2C", "space_group": "Fd-3m", "property": "optical response and colour of a metal", "method": {"name": "r²SCAN", "program": "dft", "known_error": "In our tests on 21 metals, its reflectance near 633 nm missed the measured one by 4 percentage points in the median, but by 19 to 28 in copper, TiN and AuAl₂, and in an earlier test by 38 in VN."}, "notes": ["The spectrum is that of independent particles, without local fields or spin–orbit coupling. The free electrons' damping isn't calculated, but taken as 0.1 eV. The transitions between bands are smeared by 0.1 eV, and their lifetimes, which would smooth peaks and dips, are left out.", "A reflectance is a flat surface's at normal incidence, and the colour is that of its mirror reflection in daylight. They and ε are means over polarisations. The film is free-standing and has that mean ε, and the sunlight is AM1.5G. The sphere is far smaller than the wavelength, and a value for a range is a mean over photon energy. The dip is the lowest clear local minimum from 390 to 750 nm, and its place is only rough.", "The lowest plasmon is taken as the first energy at which ε₁ rises through zero with an ε₂ under 2, or under 5 if that zero is sharp. The strongest peak of energy loss can lie far higher. Over 8 eV ε₁ often grazes zero, so the plasmon can be many eV wide, and another zero could have counted. Its energy hasn't been tested against measurement."], "values": {"unscreened_plasma_energy_of_free_electrons_eV": 2.65, "lowest_plasmon_eV": 17.4, "interband_onset_eV": null, "reflectance_percent": {"450 nm": 34, "550 nm": 51, "633 nm": 57, "650 nm": 57}, "permittivity_at_633_nm": {"ε1": -4.1, "ε2": 18}, "dip_in_reflectance": {"wavelength_nm": 430, "reflectance_percent": 31}, "interband_ε2": {"0.5 eV": 40, "0.75 eV": 50, "1 eV": 50, "1.25 eV": 27, "1.5 eV": 22, "2 eV": 17, "3 eV": 8.8, "5 eV": 8.9}, "plasmonic_quality_−ε1/ε2_at_633_nm": 0.22, "colour_CIELAB": {"L*": 76, "a*": 1, "b*": 19, "C*": 19}, "sunlight_absorbed_by_an_opaque_piece_percent": 46, "daylight_through_a_10_nm_film_percent": 35, "absorption_of_a_small_sphere_in_water_um2_per_um3": {"400 to 700 nm": 19, "700 to 1350 nm": 5.3}, "mean_interband_ε2_from_800_to_2500_nm": 39}, "structure": {"origin_choice": 2, "cell": {"a": 8.621}, "sites": [["Ti", "32e", 0.2437, 0.2437, 0.2437], ["C", "16c", 0, 0, 0]], "relaxed_in": "r²SCAN", "starting_structure": "a calculated one from the Materials Project"}, "ground_state": {"method": "r²SCAN", "program": "dft", "energy_above_hull_meV_per_atom": 5, "magnetic_order": "none"}, "notes_on_the_results": {"notes": ["The mean ε₁ first rises through zero at 0.33 eV, but with an ε₂ of 38 that is too damped to count as a plasmon. The lowest zero that is sharp, or has little loss, is the plasmon at 17.40 eV.", "Up to 8 eV, the mean ε₂ of the transitions between bands has local peaks of 52 at 0.7 eV, 12 at 4.6 eV and 11 at 6.2 eV. It is already over 1 at 0.3 eV, the lowest energy that is looked at, so no onset is given. A clear window, in which it stays under 1 just above the plasmon, is looked for only where the plasmon lies under 5 eV.", "Between 0.5 and 5 eV, a small sphere of it in water absorbs with its most prominent peak at 2.44 eV, where its cross-section for each volume is 30 μm² per μm³ and ε is −0.82 + 7.7i. By 5 eV that cross-section has risen further, to 44. The sphere's plasmon needs ε₁ near −3.5 and a small ε₂."]}, "run_times": {"this_property": ["r²SCAN single point with independent-particle optics (12 atoms, 7×7×7 k-mesh, 91 empty bands): 4.4 min on 4 vCPUs (AMD EPYC)."]}}